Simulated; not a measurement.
{"formula": "SrSiF", "space_group": "R-3m", "property": "band gap under pressure", "method": {"name": "r²SCAN, from cells of slightly less and more volume with the shape and atoms relaxed, at 0 K", "program": "dft", "known_error": "In our tests of r²SCAN on nine mostly stiff crystals without moments, the gap's dE/d ln V was on average 1.0 eV from the measured one and its dE/dP 7 meV per GPa, though a soft crystal's error per GPa can be many times that."}, "notes": ["The remaining notes are on the crystal's structure and ground state.", "The gap in r²SCAN is typically 20 to 30% too narrow, by our tests."], "caution": "Some of these results are doubtful; see the notes after them.", "values": {"gap_slope_with_pressure_meV_per_GPa": 0.8, "gap_slope_with_log_volume_eV": -0.06, "least_direct_gap_slope_with_log_volume_eV": -2.24, "hydrostatic_bulk_modulus_GPa": 65.1}, "structure": {"cell": {"a": 3.979, "c": 27.157}, "sites": [["Sr", "6c", 0, 0, 0.2303], ["Si", "6c", 0, 0, 0.3509], ["F", "6c", 0, 0, 0.136]], "relaxed_in": "r²SCAN", "starting_structure": "a calculated one from the Alexandria database"}, "ground_state": {"method": "r²SCAN", "program": "dft", "energy_above_hull_meV_per_atom": 56, "band_gap_eV": 1.14, "magnetic_order": "none"}, "notes_on_the_results": {"notes": ["With 2% less and more volume (steps of 0.02 in ln V), and the shape and atoms relaxed, the pressure changes by +1.36 and −1.24 GPa, which is a bulk modulus of 65.1 GPa. Each 1% of volume changes a by 0.34% and c by 0.32%.", "The r²SCAN gap changes by +1 meV when squeezed and by −1 meV when stretched, so dE/d ln V is −0.06 eV and dE/dP is 0.8 meV per GPa.", "The least direct gap changes by +43 meV when squeezed and by −47 meV when stretched, so its dE/d ln V is −2.24 eV and its dE/dP is 34.5 meV per GPa.", "A slope of under 1 eV in the volume is within the method's error, so even its sign is unsure."]}, "run_times": {"this_property": ["r²SCAN relaxation in a fixed cell, 5 runs (6 atoms, 392 k-points): from 6 s (1 step) to 9 s (4 steps) on 4 vCPUs (AMD EPYC), summing to 38 s.", "r²SCAN single point with band energies, 3 runs (6 atoms, 100 k-points): from 4 s (bands at 30 k-points) to 5 s (bands at 41 k-points) on 4 vCPUs (AMD EPYC), summing to 13 s.", "Together these used 3.4 vCPU-minutes."]}}